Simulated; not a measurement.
{"material": "amorphous SiO₂/largely crystalline HfO₂ with an oxide layer of 75% Li and 25% Eu", "family": "dipole layers between amorphous silica and largely crystalline hafnia", "design": {"dopant": "Li", "codopant": "Eu", "share": 25}, "added_cations_1e14_per_cm2": {"Eu": 1.81, "Li": 5.44}, "method": "Learned potentials made this structure. NEP89 quenched the two films, and PET-MAD relaxed them, and then, with every mass set to 25 u, melted the middle of the stack at 5000 K, held it at 3200 K for 4.5 ps, cooled it to 1400 K in 9 ps and then to 100 K, and relaxed it. r²SCAN in VASP at 420 eV (PAW, Γ point, dipole correction) then relaxed it for up to 12 steps, towards 0.12 eV/Å. Atoms tagged 0 stayed where the potentials put them, and those tagged 2 moved as one body. A threshold shift is the vacuum step of a blank, which is the same stack with a layer of HfO₂, less this stack's. The learned potential is poor for open 4f shells, so it melted Y in place of Eu, and only the DFT relaxation tells the two apart. There Eu is trivalent, with its 4f electrons held in the core, so their levels are left out of the gap. Our DFT code has no PAW file of Eu, Gd or Yb with 4f in the core, so VASP calculated these cells. The undoped ones are our DFT code's.", "check_against_measurements": {"summary": "This method missed its check against measured shifts twice. At first, against the stack with no layer, only three of La, Al, Y, Mg and Sc had the right sign, where four were asked. The blank was brought in after that, and Ti, Ta, Sr and three lanthanides were tried, the last with Y standing in for them in the melt. Differences between layers were then 0.32 V off (root mean square), where 0.25 was allowed and predicting no change gives 0.44. Against the blank, ten of the 11 shifts were too negative, and two of the three measured as positive weren't reproduced. The most negative shift was about twice the largest reported for it, and for the four new elements with negative measured shifts, differences were no better than predicting none. So the check supports a large change's direction, and not its size. Most measured doses are unknown, and two values are inferred from abstracts. The other elements, and the gap, thickness and energy, are unchecked.", "properties": {"threshold shift": {"bar": "missed, with differences between layers 0.32 V off, where 0.25 was allowed and predicting no change gives 0.44, and two of three measured positive shifts not reproduced", "least_change_taken_as_resolved": "0.75 V"}}}, "limits": "There is no silicon channel, gate metal or fixed charge, and the layer was put at the interface by hand. The potentials have no explicit long-range electrostatics. PET-MAD's energies favour large dipoles more than r²SCAN's do, so it probably exaggerates differences between layers. The slab's free faces can set its gap. The melt's height is fixed by an assumed volume for each oxide, which the added thickness mostly repeats.", "zero_of_the_shifts": "The blank only adds HfO₂ to HfO₂, which should shift nothing, yet its vacuum step lies 0.26 ± 0.05 V from that of the stack with no layer, for an unknown cause. So the zero of these shifts is unsure by about that much, and those from the blank were mostly more negative than the measured ones.", "cells": 128, "threshold_shift_V": {"mean": -0.708, "standard_error": 0.075}, "added_thickness_angstrom": {"mean": 1.39, "standard_error": 0.023}, "slab_gap_r2SCAN_plus_HSE06_opening_eV": {"mean": 5.088, "standard_error": 0.072}, "energy_per_cation_from_crystalline_oxide_eV": {"mean": -0.577, "standard_error": 0.03}, "single_cells_shifts_V": [1.28, -1.7, 0.27, -0.65, -2.69, 0.74, -2.07, -1.53, -0.91, -0.9, 0.41, -0.12, -1.28, -0.59, 0.38, 0.15, -0.85, -1.8, -0.63, -0.64, 0.14, -0.44, -1.63, -0.95, -0.89, -1.35, -0.01, -0.21, -0.7, 0.57, -0.19, -1.68, -1.68, -0.7, 0.65, 0.07, -1.23, -0.3, -1.27, -1.49, -1.03, 0.89, -0.82, -0.33, -0.48, -0.42, -2.56, 0.28, -0.27, -1.17, 0.76, -1.77, -1.01, -0.33, -0.66, -0.72, -1.93, -0.2, 0.77, -1.5, 0.6, -1.28, 0.15, -0.82, -1.41, -2.39, -1.43, -0.94, -0.93, 0.86, 0.46, 0.13, -0.13, -1.82, -0.6, -0.84, -0.97, -1.28, -0.76, -0.07, -2.29, -0.42, 0.16, -0.23, -0.43, -0.42, -0.46, 0.01, -0.15, -0.56, -2.3, -0.56, -0.06, -0.69, -1.48, -0.57, -0.7, 0.22, -0.7, -2.03, -0.87, -1.36, -2.51, -0.14, -0.16, -0.68, -0.1, -0.27, -0.76, -0.79, -0.51, -1.0, -0.23, -2.58, -2.11, -2.04, -1.38, -2.18, -1.42, -1.57, 0.32, -0.28, 0.23, -0.89, 0.18, -0.28, 0.18, -1.36], "report": "Means over 128 cells, each ± its standard error. Learned potentials melted, quenched and relaxed them, and r²SCAN relaxed their middles further.\nThreshold shift from the blank: −0.71 ± 0.07 V. Single cells scatter by 0.85 V, with quartiles of −1.30, −0.67 and −0.14 V.\nThat is a dipole of −0.26 ± 0.03 D for each added cation, counted positive where the hafnia's side is positive.\nFrom the stack with no layer, the shift would be −0.44 ± 0.08 V. The check against measurements didn't settle which zero is better.\nFormal ionic charges on the same atoms, with no electronic screening, would give −0.86 ± 0.26 V from the blank.\nNo measured shift was compared for Eu.\nNo measured shift was compared for Li.\nEu: effective coordination number 5.1, with Eu–O bonds of 2.30 Å. Of its oxygens, 55% also bind Si and 60% Hf. Its depths have a standard deviation of 1.6 Å.\nLi: effective coordination number 3.1, with Li–O bonds of 1.97 Å. Of its oxygens, 61% also bind Si and 56% Hf. Its depths have a standard deviation of 2.6 Å.\nAgainst the stack with no layer, Si–O–Si bridges change by −2.7 ± 0.2 a cell, and oxygens on just one Si by +5.5 ± 0.3. Against the blank, whose HfO₂ itself opens about two bridges, they change by −0.6 ± 0.2 and +1.4 ± 0.3.\nThickness added to the stack with no layer: +1.39 ± 0.02 Å. The melt was held 1.39 Å taller, by an assumed 19.1 Å³ for each added cation with its oxygen, so this thickness mostly repeats an input.\nGap of the whole slab: 5.09 ± 0.07 eV, against 5.09 in the blank. It is r²SCAN's mean of 3.90 eV, plus the 1.19 eV that HSE06 adds in 4 of the cells.\nIn r²SCAN the highest filled state lies 94% on O, with 32% in the two unmelted outer layers. In r²SCAN the lowest empty state lies 66% on Hf, 24% on O, 7% on Si, with 68% in the two unmelted outer layers. A state's shares are of its weight inside VASP's PAW spheres, and another division would give other shares.\nEnergy to take in a cation from Eu₂O₃ (space group 206, relaxed in r²SCAN in VASP) and Li₂O (space group 225, relaxed in r²SCAN in VASP): −0.58 ± 0.03 eV. It includes what the fast quench leaves in the glass.\nThe learned potential is poor for open 4f shells, so it melted Y in place of Eu, and only the DFT relaxation tells the two apart. The undoped ones are our DFT code's.\nr²SCAN's root mean square force on the melted atoms was 0.31 eV/Å before it relaxed them. The largest force left in a cell has a median of 0.10 eV/Å, and is at most 3.90.", "run_times": ["melt and quench of 2 cells with the learned potential PET-MAD, 64 runs (158 atoms): 2,385 to 8,023 s each on 4 vCPUs (AMD EPYC, Intel Xeon).", "r²SCAN relaxation in VASP, 128 runs (158 atoms): 841 to 3,343 s each on 16 vCPUs (AMD EPYC, Intel Xeon).", "HSE06 single point in VASP, 4 runs (158 atoms): 1,158 to 1,667 s each on 16 vCPUs (AMD EPYC, Intel Xeon)."]}